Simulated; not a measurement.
{"formula": "InAlSb2", "space_group": "R3m", "property": "point defect", "of": {"defect": "Sb vacancy", "site": ["Sb", "3a", 0, 0, 0.6199]}, "method": {"name": "r²SCAN+rVV10 supercell at one k-point, searched from several starting structures in PBEsol, corrected for its size, and set against HSE06's band edges", "program": "VASP 6.6.1, with our DFT code for the band edges and the permittivity, and pydefect 0.10.1 for the correction", "known_error": "Seven anion vacancies' levels were 0.6 eV from measured ones on average; formation energies were 0.5 eV off for Schottky and Frenkel pairs, nearly all in halides, and a like calculation of neutral oxygen vacancies was 0.8 eV off."}, "notes": ["Charges from +3 to −3 were calculated, in a supercell of 48 atoms whose images lie 11.9 Å apart. There, at one mean-value k-point, away from Γ, VASP relaxed 21 defect structures with PBEsol, and then, with r²SCAN+rVV10, the best at each charge that the defect held. A relaxation stops, often at its first step in the second functional, once it is predicted to gain under 4 meV more in the first or 8 meV in the second, and that gain is counted. One that runs out of steps may have up to 50 meV left. The size correction (after Kumagai and Oba) uses a static permittivity of 13.6 to 13.7 by axis. Of two sites it is on the one that is lowest at a charge of +3, by 0.63 eV in PBEsol. Its other charges were started only there, and on another site its levels may differ.", "The remaining notes are on the crystal's structure and ground state.", "Without spin–orbit coupling, a narrow gap in r²SCAN+rVV10 of a compound of Sb, Te, Hg or Tl can be too wide as well as too narrow.", "With spin–orbit coupling a gap in r²SCAN+rVV10 is usually too narrow, so it needn't be nearer the real one than the gap without."], "caution": "Some of these results are doubtful; see the notes after them.", "values": {"host_band_gap_eV": 1.16, "stable_charges": [1, 0, -1, -2, -3], "further_charges_may_be_stable": true, "transition_levels": [{"charges": "+1/0", "above_valence_band_eV": 0.14, "below_conduction_band_eV": 1.02}, {"charges": "0/-1", "above_valence_band_eV": 0.35, "below_conduction_band_eV": 0.81}, {"charges": "-1/-2", "above_valence_band_eV": 0.97, "below_conduction_band_eV": 0.19}, {"charges": "-2/-3", "above_valence_band_eV": 1.06, "below_conduction_band_eV": 0.1}], "formation_energy_with_fermi_level_at_valence_band_top_eV": {"+1": 1.71, "0": 1.85, "-1": 2.2, "-2": 3.17, "-3": 4.23}, "formation_energy_with_fermi_level_in_mid_gap_eV": 1.62, "growth_for_these_energies": {"favours_the_defect": "most", "chemical_potentials_from_elements_at_0_K_eV": {"Sb": -0.4}, "in_equilibrium_with": ["the phases into which the crystal would decompose, in its place", "elemental In", "solid InSb from the Materials Project"]}, "opposite_growth": {"chemical_potentials_from_elements_at_0_K_eV": {"Sb": 0.0}, "in_equilibrium_with": ["the phases into which the crystal would decompose, in its place", "elemental Sb"], "adds_to_formation_energy_eV": 0.4}, "unpaired_electrons": {"+1": 0, "0": 1, "-1": 0, "-2": 1, "-3": 0}, "capture_of_a_carrier": {"charge_before": 0, "captures": "electron", "zero_phonon_line_eV": 0.81, "relaxation_energy_eV": 0.1, "mean_phonon_energy_meV": 19, "huang_rhys_factor": null, "classical_barrier_to_nonradiative_capture_eV": 1.2, "emission_peak_if_radiative_eV": 0.71, "emission_width_at_300_K_eV": 0.18}}, "structure": {"cell": {"a": 4.48, "c": 21.959}, "sites": [["In", "3a", 0, 0, 0], ["Al", "3a", 0, 0, 0.4989], ["Sb", "3a", 0, 0, 0.1285], ["Sb", "3a", 0, 0, 0.6199]], "relaxed_in": "r²SCAN+rVV10", "starting_structure": "a calculated one from the Alexandria database"}, "ground_state": {"method": "r²SCAN+rVV10", "program": "our DFT code", "energy_above_hull_meV_per_atom": 15, "magnetic_order": "none"}, "notes_on_the_results": {"notes": ["Aligned by the mean electrostatic potential, HSE06's valence-band top lies 0.16 eV below r²SCAN+rVV10's, and its conduction-band bottom 0.07 eV above r²SCAN+rVV10's, whose gap is 0.93 eV with the supercell's settings. These values leave out spin–orbit coupling, which narrows the ground state's gap by 0.22 eV. Unless it is said below, a deep level stays put while those edges move, so its depth changes by that edge's shift.", "At a charge of +1, its nearest Al (at first 2.66 Å away) moves about 0.3 Å outwards, and its 3 nearest In (at first 2.78 Å away) move by up to 0.4 Å outwards and 0.7 Å inwards. At a charge of 0, with one unpaired electron and 40% of the atoms' spin on two In, one In atom nearby moves 1.0 Å towards the site, and then has 3 Sb at 2.96 to 2.99 Å and 2 In at 3.10 Å, while 2 other In atoms move 0.6 Å towards the site. At a charge of −1, one In atom nearby moves 1.0 Å towards the site, and then has 3 Sb at 2.87 to 3.19 Å, 1 Al at 3.22 Å and 1 In at 3.26 Å, while 2 other In atoms move 0.7 to 0.9 Å towards the site. At a charge of −2, with one unpaired electron and 53% of the atoms' spin on one Al, one In and five Sb, one In atom nearby moves 1.0 Å towards the site, and then has 3 Sb at 2.88 to 3.21 Å, 2 In at 3.09 to 3.44 Å and 1 Al at 3.21 Å, while 2 other In atoms move 0.7 to 1.0 Å towards the site. At a charge of −3, one In atom nearby moves 1.1 Å towards the site, and then has 3 Sb at 2.89 to 3.30 Å, 2 In at 3.04 to 3.35 Å and 1 Al at 3.09 Å, while 2 other In atoms move 0.8 to 1.1 Å towards the site.", "These energies put the crystal 14 meV per atom above its competing phases of other formulas, which is within the functional's error, so it is taken as level with them, which narrows the chemical potentials' range or fixes them.", "At a charge of 0 the defect can capture an electron from the conduction-band bottom, which frees 0.81 eV. The atoms then move, by 9.9 amu^½ Å in mass-weighted distance, and give 0.10 eV to phonons, so the emission peaks at 0.71 eV. By the forces that set off that motion, the phonons' mean energy is 19 meV, and so the Huang–Rhys factor is 5.5. That makes the band 0.10 eV wide at half its height in the cold, and 0.18 eV at 300 K. The two states' parabolas cross 1.2 eV up, which is the classical barrier to capture without light. Any error in HSE06's gap passes into these energies. Stiff modes rule the phonons' mean energy, and far softer ones the atoms' motion, so that Huang–Rhys factor can't be trusted. In our tests in GaN, this method's emission peaks were 0.15 to 0.9 eV too low.", "That near the conduction-band bottom, and at so high a charge, (−1/−2) and (−2/−3) may not lie in the gap at all, given the error of the correction for the cell's size.", "A separate search, for the crystal's doping limits, found this defect lower, with a formation energy at the valence-band top of 4.07 eV at a charge of −3, though perhaps on another site. So a stable charge or a level may be missing or wrong here.", "With the Fermi level at the valence-band top, the formation energy is 2.71 eV at a charge of +3. By these runs that charge is never stable, and in a larger cell the defect may not keep it.", "The size correction reaches 1.6 eV, so the energy at a charge of −3 is less sure. The level (+1/0) lies inside r²SCAN's own valence band, and would leave the gap if it moved with that edge to HSE06's. The charges 0 and −2 are stable by 0.10 eV at most, which is within this method's error, so they may not all be stable. Only the nearest neighbours are listed, so longer bonds may be left out.", "The remaining notes are on the crystal's structure and ground state.", "The crystal lies 15 meV per atom above another structure of this formula, one from Alexandria in space group I-42d."]}, "run_times": {"this_property": ["Our DFT code, r²SCAN single point, 2 runs (4 atoms): 4 s (108 k-points) and 7 s (338 k-points) on 4 vCPUs (AMD EPYC).", "Our DFT code, r²SCAN single point with band energies, 3 runs (4 atoms, 196 k-points): from 6 s (bands at 3 k-points) to 10 s (bands at 98 k-points) on 4 vCPUs (AMD EPYC), summing to 25 s.", "Our DFT code, HSE06 single point (4 atoms, 108 k-points): 15 s on 16 vCPUs (AMD EPYC).", "Our DFT code, r²SCAN DFPT Γ-point phonons, permittivity and Born charges with their ground state (4 atoms, 196 k-points, 9×9×9 k-mesh for the density and further k-points of its own for the field's response): 57 s on 16 vCPUs (AMD EPYC).", "pydefect, finite-size charge corrections, 26 runs: 2 s each on 4 vCPUs, summing to 52 s.", "Its runs, timed or not, include those on the perfect crystal, and any on an element, but not those behind its hull of competing phases."]}}